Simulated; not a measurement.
{"formula": "Fr4Np3Si4O17", "space_group": "C2/m", "property": "magnetic ordering temperature, exchange couplings and magnons", "method": {"name": "r²SCAN+U (U = 1 eV on Np) fit to collinear orders' energies, with a classical Monte Carlo", "program": "The DFT code and UppASD 6.0.2", "known_error": "Our tests had too few crystals with such spins to give its error."}, "notes": ["These values belong to the calculated collinear order, which may well not be the real one, and another order would have others.", "The couplings are from the energies of collinear orders, with the relaxed crystal held. 18 runs were made, in cells of up to 56 atoms. The k-meshes have 20 to 42 points. The order's distortion, which is averaged out of the structure, is left out of these runs too. It lowers the calculated order, so the model can understate that order's stability and its ordering temperature.", "The Curie–Weiss temperature is much rougher than an ordering temperature, and can have the wrong sign where couplings compete.", "With a U the couplings and magnons may still be too strong. Classical spins order too low, which can hide that in the temperature.", "An element's sites are numbered as they come in the structure.", "The remaining notes are on the crystal's structure and ground state.", "Nearly all the compounds of Fr from which the hull is built are copies of like elements' compounds, so a missing competing phase is likelier than usual.", "The ground state's moments on neptunium are the spins alone, without the orbital moments that spin–orbit coupling brings. The real moments on neptunium, and their order, may be quite different, or they may vanish.", "r²SCAN+U can choose the wrong magnetic order, or give one to a crystal that really has none."], "caution": "Some of these results are doubtful; see the notes after them.", "values": {"curie_temperature_K": null}, "structure": {"cell": {"a": 11.59, "b": 7.607, "c": 11.909, "beta": 106.33}, "sites": [["Fr", "4i", 0.3207, 0, 0.4805], ["Fr", "4i", 0.3516, 0, 0.0785], ["Np", "2a", 0, 0, 0], ["Np", "4i", 0.0502, 0, 0.6856], ["Si", "8j", 0.1591, 0.2948, 0.2331], ["O", "2c", 0, 0, 0.5], ["O", "4i", 0.0884, 0, 0.8781], ["O", "4i", 0.3874, 0, 0.7838], ["O", "8j", 0.0899, 0.2012, 0.319], ["O", "8j", 0.1234, 0.2033, 0.1052], ["O", "8j", 0.1963, 0.2002, 0.7052]], "relaxed_in": "r²SCAN+U (U = 1 eV on Np)", "starting_structure": "a guess, made by putting other elements into another crystal's structure, with its cell estimated from like compounds, by learned potentials and a fit to DFT's volumes"}, "ground_state": {"method": "r²SCAN+U", "program": "dft", "energy_above_hull_meV_per_atom": 0, "magnetic_order": "ferrimagnetic", "kind_of_order_is_decided_in_this_method": false}, "notes_on_the_results": {"notes": ["The fit is too poor for any of the figures below to be given as a value. Such a misfit comes from couplings of more than two spins, from orbitals that are filled differently in different orders, or from longer couplings than could be fitted.", "They are fitted to E = −Σ J e·e over pairs of unit vectors, so a positive J favours parallel spins. There are 7 couplings, out to 7.6 Å, which take in those of longer bonds. Of the couplings, 6 are too small to tell from none, and taken as none. The fit misses the energies by 9.9 meV per spin, where those energies span 58 meV per spin. The spins are Np1 1.9 and Np2 2.5 μB, by the orders' net moments. Spin–orbit coupling is left out, and the functional describes the f moments of Np badly, so what follows may be far from the truth.", "The chief couplings in meV, each with the first atom's number of such neighbours: Np2–Np2 +62.7 (1 at 4.24 Å).", "All of one atom's couplings add up to: Np1 0.00, Np2 +62.7 meV.", "In the model this order is stable against every small turn, so no spiral, canting or other order lies lower.", "In a classical Monte Carlo (UppASD) it is disordered even at a twenty-fifth of the 243 K of mean field, so no ordering temperature or magnons are given. Its couplings of over a twentieth of the strongest join the spins only into small groups. The Curie–Weiss temperature is +191 K for these classical spins.", "With the same couplings, quantum spins that all had one S would have mean-field and Curie–Weiss temperatures (S + 1)/S times as large as these classical ones. But the model's moments differ in size, and if the real spins do too, no such factor holds.", "The remaining notes are on the crystal's structure and ground state.", "The magnetic order is undecided, since the lowest states are too close to rank with confidence.", "An order of the f orbitals strains the crystal by up to 0.2% and shifts atoms by up to 0.04 Å, which is averaged out in the structure that is given."]}, "run_times": {"this_property": ["r²SCAN+U single point, 15 runs (spin-polarised): from 57 s (28 atoms, 42 k-points) to 6.7 min (56 atoms, 24 k-points) on 16 vCPUs, summing to 60 min.", "r²SCAN+U single point, 3 runs (56 atoms, spin-polarised): from 19 min (25 k-points) to 21 min (24 k-points) on 32 vCPUs (Intel Xeon), summing to 61 min.", "r²SCAN+U single point, with its SCF unconverged, 3 runs (56 atoms, spin-polarised): from 16 min (25 k-points) to 24 min (24 k-points) on 16 vCPUs (Intel Xeon), summing to 59 min.", "UppASD, classical Heisenberg Monte Carlo temperature scan with the model's ground state and spin waves (3 spins and 1 coupling per cell, supercells of some thousands of spins): 7 s on 16 vCPUs (AMD EPYC).", "Together these used 64 vCPU-hours."]}}